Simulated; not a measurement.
{"material": "amorphous Co₅₉Y₂₅B₁₆", "nominal_atomic_percent": {"B": 16.0, "Co": 59.0, "Y": 25.0}, "how_its_cells_were_made": "The learned potential PET-OMat-S 1.0 cooled 4 melts of about 100 atoms (starting temperature 3100 to 3500 K) at 86 to 96 K/ps, with its pressure corrected to DFT's, to 45% of their starting temperature, and then to 300 K in a few ps. VASP, in r²SCAN at one k-point, with collinear spin from a ferromagnetic start, then relaxed each glass's atoms and volume at 0 K. So fast a quench leaves more disorder than a real glass has, and the composition may really crystallise or unmix.", "cell": "Number 4 of 4. One cell's values scatter about the glass's.", "atoms_in_the_cell": {"B": 16, "Co": 59, "Y": 25}, "structure": {"method": "A learned potential's quench, relaxed in r²SCAN by VASP.", "cubic_cell_side_angstrom": 11.388, "positions_angstrom": {"B": [[6.46, 10.59, 2.04], [2.3, 2.84, 10.07], [9.31, 10.44, 0.37], [10.56, 10.02, 5.91], [6.96, 5.14, 6.24], [1.23, 6.27, 5.47], [10.72, 10.39, 4.26], [6.16, 0.39, 0.66], [8.39, 4.64, 7.16], [7.57, 2.83, 4.21], [0.55, 1.48, 7.75], [7.0, 5.78, 10.23], [7.65, 9.36, 4.56], [2.84, 10.22, 1.14], [7.71, 1.22, 5.0], [1.6, 0.83, 6.54]], "Co": [[10.25, 10.3, 9.74], [0.27, 10.54, 7.7], [9.2, 5.34, 9.0], [4.79, 10.31, 1.03], [5.32, 0.56, 10.25], [5.68, 8.91, 2.92], [8.9, 10.94, 4.97], [10.62, 0.65, 0.35], [7.19, 4.72, 1.07], [5.33, 4.46, 10.58], [8.64, 3.87, 2.78], [2.7, 6.65, 6.75], [5.66, 1.1, 2.44], [2.27, 2.19, 8.13], [0.93, 9.05, 9.34], [9.65, 8.54, 4.48], [10.3, 0.97, 8.61], [1.12, 5.72, 3.62], [5.65, 9.17, 5.12], [9.33, 10.43, 7.5], [2.05, 8.71, 0.07], [3.89, 2.38, 3.41], [8.8, 6.15, 11.15], [2.16, 6.56, 1.7], [4.16, 2.52, 9.98], [7.34, 10.17, 0.3], [10.29, 10.2, 2.32], [1.08, 11.04, 1.32], [1.1, 10.59, 5.36], [9.34, 4.02, 0.49], [4.06, 0.65, 8.32], [2.61, 7.6, 8.93], [10.87, 4.04, 3.8], [8.68, 3.05, 8.37], [6.64, 11.02, 4.02], [4.74, 5.35, 6.31], [7.66, 3.85, 10.28], [10.54, 6.34, 4.91], [9.15, 8.37, 0.51], [10.84, 0.78, 6.18], [10.46, 2.54, 1.86], [11.24, 9.41, 0.23], [2.88, 4.47, 11.05], [9.51, 2.22, 4.62], [8.23, 8.79, 6.39], [6.84, 5.28, 8.31], [6.32, 3.23, 2.66], [5.89, 4.17, 4.74], [3.39, 6.71, 10.99], [7.61, 3.04, 6.19], [8.71, 1.21, 6.94], [6.16, 2.51, 0.32], [5.69, 1.76, 4.78], [8.6, 6.53, 6.59], [3.57, 1.04, 6.07], [8.15, 9.33, 2.57], [3.71, 8.32, 1.71], [5.18, 6.56, 9.57], [8.71, 4.7, 4.96]], "Y": [[10.0, 6.37, 2.29], [8.07, 0.9, 10.12], [3.47, 1.44, 0.88], [6.34, 7.5, 0.69], [0.98, 8.7, 3.14], [10.84, 3.77, 6.65], [5.77, 7.54, 7.12], [2.95, 9.68, 6.92], [8.25, 8.23, 9.28], [1.63, 0.17, 9.97], [4.38, 4.88, 1.94], [4.53, 9.41, 9.99], [2.81, 4.86, 8.55], [0.29, 6.6, 10.69], [3.67, 7.18, 4.34], [6.42, 11.09, 6.97], [8.44, 0.95, 2.3], [5.51, 2.94, 7.73], [7.17, 6.7, 4.0], [11.2, 7.68, 7.19], [0.73, 1.18, 3.65], [11.13, 3.09, 9.98], [3.71, 10.85, 3.71], [1.25, 3.85, 1.59], [2.72, 3.78, 5.29]]}}, "density": {"method": "The volume that VASP's r²SCAN gave after the learned potential's quench.", "known_error": "Against 31 measured amorphous metals it was 3% high on average, and its root-mean-square error in a change was 9%.", "g_per_cm3": 6.6}}